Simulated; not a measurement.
{"formula": "Ba2BiVO6", "space_group": "Cmc2_1", "property": "Seebeck coefficient against doping and temperature", "of": {"carriers": "holes"}, "method": {"name": "Boltzmann equation at a constant relaxation time, on r²SCAN's bands with spin–orbit coupling", "program": "The DFT code and BoltzTraP2 26.3.1", "known_error": "In our only tests with gaps over 1 eV in r²SCAN, on three oxides and TiCoSb, whose gaps reach 2.2 eV, it fell short of all 14 measured coefficients, typically by a third."}, "notes": ["BoltzTraP2 interpolated the bands from 219 k-points that symmetry leaves distinct, and misses further points near the edges by about 1 meV.", "Each mass is that of one parabolic band with as many holes and the same conductivity or Seebeck coefficient.", "While one sign of carrier conducts, the coefficient depends on how the relaxation time changes with energy, and not on its length. The second set of values has scattering in proportion to the density of states, which in doped crystals missed measurements by more, nearly always falling short, and sometimes had the wrong sign.", "The highest power factor is sought among the dopings of 10¹⁷ to 10²¹ per cm³ that give the coefficient the carriers' own sign, and leave the Fermi level within 0.5 eV of the gap.", "Doping only moves the Fermi level in the static crystal's bands, which is crude at 10²¹ per cm³. Phonon drag and polarons are left out, and whether the crystal can be so doped or so heated isn't calculated.", "The remaining notes are on the crystal's structure and ground state.", "With spin–orbit coupling a gap in r²SCAN is usually too narrow, so it needn't be nearer the real one than the gap without."], "caution": "Some of these results are doubtful; see the notes after them.", "values": {"net_doping_per_cm3": [1e+18, 1e+19, 1e+20, 1e+21], "seebeck_coefficient_microvolt_per_K": {"300 K": [705, 507, 308, 107], "600 K": [748, 549, 350, 146], "900 K": [769, 570, 371, 167]}, "seebeck_coefficient_with_scattering_by_density_of_states_microvolt_per_K": {"300 K": [728, 530, 334, 148], "600 K": [795, 597, 398, 195], "900 K": [818, 619, 420, 213]}, "seebeck_coefficient_by_axis_microvolt_per_K": {"a": {"300 K": [653, 454, 253, 20], "600 K": [670, 471, 270, 42], "900 K": [684, 486, 285, 68]}, "b": {"300 K": [647, 449, 248, 13], "600 K": [666, 467, 266, 38], "900 K": [683, 485, 285, 71]}, "c": {"300 K": [713, 515, 316, 114], "600 K": [754, 556, 356, 151], "900 K": [773, 575, 376, 170]}}, "conductivity_over_relaxation_time_1e18_per_ohm_m_s": {"300 K": [0.0055, 0.055, 0.55, 5.2], "600 K": [0.0053, 0.053, 0.52, 5.2], "900 K": [0.0052, 0.052, 0.52, 5.2]}, "conductivity_over_relaxation_time_by_axis_1e18_per_ohm_m_s": {"a": {"300 K": [0.00081, 0.0081, 0.078, 0.45], "600 K": [0.00046, 0.0045, 0.044, 0.27], "900 K": [0.00031, 0.003, 0.029, 0.19]}, "b": {"300 K": [0.0012, 0.012, 0.12, 0.63], "600 K": [0.00065, 0.0065, 0.062, 0.37], "900 K": [0.00043, 0.0043, 0.042, 0.27]}, "c": {"300 K": [0.015, 0.14, 1.4, 15], "600 K": [0.015, 0.15, 1.5, 15], "900 K": [0.015, 0.15, 1.5, 15]}}, "fermi_level_below_the_valence_band_top_eV": {"300 K": [-0.16, -0.1, -0.04, 0.05], "600 K": [-0.35, -0.23, -0.11, 0.04], "900 K": [-0.56, -0.38, -0.2, 0.02]}, "conductivity_mass_in_electron_masses": {"300 K": [5.1, 5.1, 5.1, 5.4], "600 K": [5.4, 5.4, 5.4, 5.5], "900 K": [5.4, 5.4, 5.4, 5.4]}, "seebeck_mass_in_electron_masses": {"300 K": [5.2, 5.2, 5.0, 3.9], "600 K": [3.6, 3.6, 3.5, 2.9], "900 K": [2.8, 2.8, 2.8, 2.4]}, "highest_power_factor_over_relaxation_time_1e10_W_per_m_K2_s": {"300 K": 7.6, "600 K": 12, "900 K": 15}, "doping_at_that_power_factor_per_cm3": {"300 K": 4e+20, "600 K": 7e+20, "900 K": 8e+20}, "seebeck_coefficient_at_that_power_factor_microvolt_per_K": {"300 K": 178, "600 K": 185, "900 K": 185}, "gap_of_these_bands_eV": 3.04}, "structure": {"cell": {"a": 10.048, "b": 12.805, "c": 5.86}, "sites": [["Ba", "8b", 0.1977, 0.1117, 0], ["Bi", "4a", 0, 0.4232, 0.0227], ["V", "4a", 0, 0.1873, 0.4526], ["O", "4a", 0, 0.062, 0.3463], ["O", "4a", 0, 0.1909, 0.7442], ["O", "8b", 0.1338, 0.4943, 0.7621], ["O", "8b", 0.139, 0.2454, 0.3405]], "relaxed_in": "r²SCAN", "starting_structure": "a calculated one from the Open Quantum Materials Database"}, "ground_state": {"method": "r²SCAN", "program": "dft", "energy_above_hull_meV_per_atom": 44, "magnetic_order": "none"}, "notes_on_the_results": {"notes": ["The holes are so heavy that they may hop rather than move in bands, which the calculation assumes.", "The bands have a gap of 3.04 eV, against a gap of 3.28 eV without spin–orbit coupling.", "Within 0.3 eV of their top, the valence bands have maxima at the zone-boundary point k = (0, 1, 0) (one valley). Here k is in the reciprocal axes of the conventional cell. Valleys with a barrier of under 15 meV between them count as one.", "The values without an axis are for grains of all orientations side by side. It can conduct under 5% as well along a and along b as it does at best, so the coefficient there is of little use.", "The remaining notes are on the crystal's structure and ground state.", "Without spin–orbit coupling, a wide gap in r²SCAN of an oxide of Bi is typically within about 10% of the measured edge of absorption."]}, "run_times": {"this_property": ["r²SCAN+SOC single point with band energies, 3 runs (20 atoms, 32 k-points): from 73 s (bands at 27 k-points) to 6.2 min (bands at 111 k-points) on 16 vCPUs, summing to 9.2 min.", "BoltzTraP2, band interpolation and Boltzmann transport (20 atoms, 34 bands, 219 irreducible k-points): 9 s on 4 vCPUs (AMD EPYC).", "BoltzTraP2, band interpolation and search for valleys (20 atoms, 34 bands, 219 irreducible k-points): 4 s on 4 vCPUs (AMD EPYC).", "Together these used 2.5 vCPU-hours."]}}